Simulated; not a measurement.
{"film": "amorphous In–Ga oxide (In:Ga = 2:1)", "defect": "an oxygen vacancy", "series": "Oxygen vacancies in amorphous In–Ga oxide (In:Ga = 2:1), from site to site", "method": "Plane-wave PAW DFT in our DFT code, at the one k-point (¼, ¼, ¼) and at the film's own fixed lattice. r²SCAN found the structures, with the middle of a smooth cutoff at 330 eV in the searches and then at 540 eV. HSE06, DD-PBE0 and HISS are single points at those structures, at 510 eV. DD-PBE0 has 1/ε∞ = 0.259 of exact exchange, by the film's calculated ε∞, and HISS is a double range-separated hybrid. An even number of electrons was relaxed without spin, and then tested for a lower magnetic state in r²SCAN, but in the hybrids only at saddles with a narrow gap. \"HSE06, relaxed\" is no single point, but has each structure converged again in HSE06. At each charge DFT relaxed starting structures about the site, and for a full shell that stayed there a learned potential proposed more. The lowest form at the site was taken, which needn't be the lowest in the cell. Where hops were searched, it then settled, step by step, into any lower minimum that it reaches with its electrons kept, either over less than 0.2 eV or, if that minimum is no hop away, by a way no higher than its lowest hop. Values are for the settled form unless they say otherwise. A vacancy lies at that O site of the perfect film which is left over when all O are matched to those by the least movement, so it can move while trapped electrons stay on some of the same metals. An ionised one often settles at another site, and its main level then includes that move. Annealing, which wasn't done, would let an ionised one find lower sites and the glass close up further about it, and so raise its levels. A formation energy has the Fermi level at the conduction edge, counts O from ½O₂ and H from ½H₂ at rest, and has Kumagai and Oba's correction for a charge's images. A level (q/q′) is the Fermi level at which those charges tie. Levels are counted from the same method's conduction edge in the perfect cell, with its atoms at rest, so a negative one is in the gap and a positive one in the band. That edge is at Γ, from a 2×2×2 mesh. Electrons that spread over more than a quarter of the atoms are the band's, and give no value. Atoms' shares and charges, lengths and harmonic wavenumbers are r²SCAN's. A free energy adds the ideal gas and three modes for each atom that comes or goes, and no other change in the film's vibrations or edges. To see whether the glass itself had relaxed, each full shell's form was undone, with any missing O put back in the best of up to 25 holes. A form one hop away wasn't, and may include such a gain. It's the end of one of the lowest few hops, and others may end lower. In, Ga and Zn count as bonded to O within 2.65, 2.35 and 2.5 Å, and to H within 2.45, 2.2 and 2.25. A bond to O is broken or made if it passes that by 0.15 Å on both sides. Coordinates are in Å from the O, the vacant site, the H or the middle of two H.", "film's_making": "The film is modelled by 8 cubic, periodic and stoichiometric cells of 180 atoms, with no surface and no hydrogen of their own. A learned potential cooled each from a melt, at 10 K/ps from 1,900 to 700 K, at no pressure. r²SCAN relaxed the cells to zero pressure, though a cube keeps a shear stress of about 1 GPa, and aged them: it put a vacancy (neutral, and +2) or a proton at each O, or a hydride beside each metal atom, relaxed, undid that and relaxed again, and kept any form that was over 0.04 eV lower with no O–O or metal–metal bond. A wider search can still find lower ones. A sputtered or ALD film isn't made so, and its structure may differ.", "known_errors": "At 34 sites r²SCAN's search was repeated with twice the effort and another seed. Of their 60 forms, 49 kept their energy within 0.05 eV. Seven came out lower, by up to 0.4 eV (about 30% of r²SCAN's gap), and four higher, by up to 0.75. Forms in five compositions were relaxed again in cells eight times as large, in r²SCAN at the lower cutoff and with no new search. Some bare vacancies then gave their electrons to the band, and fell by 0.4 to 1.5 eV (30% of r²SCAN's gap or more), so the small cell can hold forms that a film wouldn't. They were all three neutral ones whose filled level lay within 0.3 eV of the conduction edge, three of 13 from there to 0.7, and seven of nine at +1 within 0.6, but none of 13 deeper forms. With electrons kept at the defect, 39 levels moved by 0.05 eV (root mean square; 4% of that gap), and 81 formation energies by 0.06, but 20 others, in which more than five atoms move over 0.5 Å, by 0.18 (15%). At the same structures, 16 r²SCAN levels differed in VASP by 0.04 eV, and 40 formation energies by 0.07 (root mean squares; 3 and 5% of the gap). From each method's conduction edge, 29 levels lay on average 0.57 eV higher in r²SCAN than in the RPA with G₀W₀'s edge, and 0.40 higher in HSE06 (19 and 14% of G₀W₀'s gap). DD-PBE0's and HISS's differed from the RPA's by 2 and 5% of it (root mean squares), though their gaps are 17% wider. Where the ionised vacancy barely stays at its site, how far it settles depends on the search. ", "lab_check": "We found no measured thermodynamic level or formation energy of this defect in an amorphous film, so those and their trends with composition are unchecked. In crystalline ZnO, each method makes the vacancy deep, with no stable +1 charge, as is observed. Its filled level's depth there was 32% (1.0 eV) less than its absorption peak's energy in HSE06, which misses our bar of 0.8 eV, and 9 to 11% less in DD-PBE0 and HISS. With no bar set, 53 neutral vacancies' filled levels in amorphous InGaZnO₄ were compared with the mean optical depths of states in two sorts of transistor, which were put down to vacancies only by comparison with DFT. On average HSE06's were 17 and 31% too shallow, DD-PBE0's 36 and 13% too deep, and HISS's within 15%. HSE06's gap of amorphous InGaZnO₄ is 21% under measured ones, and DD-PBE0's and HISS's are 8 to 9% over.", "cell": {"atoms": "In48 Ga24 O108", "side_Å": 13.21, "film's_density_g/cm³": 6.44}, "site": "cell 7, site 137 (In4), an O that was chosen at random, apart from its cell's others", "that_O_in_the_perfect_film": {"its_metals_(and_how_many_O_each_has)": "In at 2.12 Å (5 O), In at 2.15 Å (6 O), In at 2.24 Å (6 O), In at 2.26 Å (6 O)", "Bader_charge_e": -1.28, "electron's_potential_energy_over_the_mean_at_O_eV": -0.06, "atoms_within_3.5_Å_xyz": "O 0.00 0.00 0.00; In -1.23 1.38 1.02; In 0.62 -1.23 -1.65; In 0.67 -1.45 1.56; In 1.59 1.59 -0.22; O 2.10 0.46 1.44; O 0.76 -2.78 -0.23; O -2.45 0.24 -1.55; O 2.55 0.10 -1.53; O 0.16 2.90 0.66; O -2.04 -2.22 0.25; O -2.32 -0.13 2.16; O 0.29 -0.13 -3.41; Ga -2.79 -1.55 -1.27; O -1.30 -2.23 -2.27"}, "cell's_gap_eV": {"r²SCAN": 1.38, "HSE06": 2.38, "DD-PBE0": 3.15, "HISS": 3.3, "HSE06, relaxed": 2.45}, "calculated_static_permittivity_in_the_correction": 14.8, "charges": [{"charge": "+2", "starting_structures": "28, of which 6 went to another place or bonding", "has_settled_at_another_O_site": {"its_metals_(and_how_many_O_each_has)": "In at 2.09 Å (6 O), In at 2.11 Å (6 O), In at 2.24 Å (6 O), In at 2.29 Å (7 O)", "Bader_charge_e": -1.27, "electron's_potential_energy_over_the_mean_at_O_eV": 0.18}, "from_the_chosen_site_Å": 2.89, "film's_change": {"furthest_move": "O by 2.99 Å", "move_over_0.5_Å": "13 O, 4 In and 1 Ga", "bonds_broken": "8 In–O and 2 Ga–O", "bonds_made": "8 In–O and 3 Ga–O"}, "atoms_within_3.5_Å_xyz": "O -1.83 0.50 0.67; In -0.02 1.78 -1.38; O 1.32 0.61 1.73; In 1.43 -1.60 -1.18; O -0.80 -1.74 -1.58; O 1.13 0.33 -2.26; In -2.09 -1.47 0.19; O 1.19 -2.22 0.96; In -0.43 1.79 2.12; O -0.69 2.91 0.20; O -2.02 1.04 -1.97; O 3.17 -0.62 -0.71; Ga -1.83 -0.61 -2.81; Ga -3.14 1.48 -0.40", "formation_energy_eV": {"r²SCAN": 1.5, "HSE06": 1.55, "DD-PBE0": 2.23, "HISS": 2.48, "HSE06, relaxed": 1.63}, "of_which_the_images'_correction_in_r²SCAN_eV": 0.24, "a_lower_form_one_hop_away": {"hop": "the vacancy moves", "barrier_in_r²SCAN_eV": 0.38, "formation_energy_eV": {"r²SCAN": 1.46, "HSE06": 1.41, "DD-PBE0": 2.09, "HISS": 2.19, "HSE06, relaxed": 1.48}}, "formation_energy_at_the_chosen_site,_before_it_settles_eV": {"r²SCAN": 3.36, "HSE06": 3.41, "DD-PBE0": 4.11, "HISS": 4.44, "HSE06, relaxed": 3.5}}, {"charge": "+1", "starting_structures": "6, of which 2 gave electrons to the conduction band", "trapped_electrons": {"of_the_highest_filled_level": "In with 4 O has 13% (and gains 0.24 e), In with 5 O has 8% (and gains 0.17 e), In with 5 O has 5% (and gains 0.14 e)", "closest_of_those_metals": "In–In at 3.18 Å, against 3.09 in the perfect film"}, "film's_change": {"furthest_move": "O by 0.46 Å"}, "trapped_electrons'_Kohn–Sham_level_eV": {"r²SCAN": -0.1, "HSE06": -0.42, "DD-PBE0": -1.09, "HISS": -0.79, "HSE06, relaxed": -0.56}, "formation_energy_eV": {"r²SCAN": 3.67, "HSE06": 3.69, "DD-PBE0": 4.08, "HISS": 4.61, "HSE06, relaxed": 3.71}, "of_which_the_images'_correction_in_r²SCAN_eV": 0.1}, {"charge": "0", "starting_structures": "35", "trapped_electrons": {"of_the_highest_filled_level": "In with 4 O has 15% (and gains 0.50 e), In with 5 O has 13% (and gains 0.44 e)", "closest_of_those_metals": "In–In at 3.37 Å, against 4.17 in the perfect film"}, "film's_change": {"furthest_move": "In by 0.74 Å", "move_over_0.5_Å": "1 In", "bonds_broken": "1 In–O and 1 Ga–O", "bonds_made": "1 In–O"}, "atoms_within_3.5_Å_xyz": "In -1.34 0.94 0.44; In 0.57 -1.02 -1.53; In 1.57 1.68 -0.19; O 1.87 0.25 1.35; In 0.73 -1.60 1.68; O -0.07 2.61 0.72; O 0.64 -2.68 -0.19; O -1.97 -1.96 0.19; O -2.47 0.36 -1.46; O 2.59 0.22 -1.47; O -2.18 -0.08 2.16; O -1.40 -1.90 -2.47; O 0.40 0.02 -3.41; Ga -2.86 -1.49 -1.31", "trapped_electrons'_Kohn–Sham_level_eV": {"r²SCAN": -0.29, "HSE06": -0.73, "DD-PBE0": -1.42, "HISS": -1.15, "HSE06, relaxed": -0.91}, "formation_energy_eV": {"r²SCAN": 3.76, "HSE06": 3.58, "DD-PBE0": 3.63, "HISS": 4.14, "HSE06, relaxed": 3.57}}], "level_(+2/0)_from_the_conduction_edge_eV": {"r²SCAN": 1.13, "HSE06": 1.02, "DD-PBE0": 0.7, "HISS": 0.83, "HSE06, relaxed": 0.97}, "that_level_with_the_lower_forms_one_hop_away_eV": {"r²SCAN": 1.15, "HSE06": 1.09, "DD-PBE0": 0.77, "HISS": 0.97, "HSE06, relaxed": 1.05}, "stable_charge_at_the_conduction_edge,_before_any_hop": {"r²SCAN": "+2", "HSE06": "+2", "DD-PBE0": "+2", "HISS": "+2", "HSE06, relaxed": "+2"}, "those_methods_agree_on_it": true, "levels_with_every_charge_at_the_chosen_site_eV": {"(+2/0)": {"r²SCAN": 0.2, "HSE06": 0.09, "DD-PBE0": -0.24, "HISS": -0.15, "HSE06, relaxed": 0.03}, "(+2/+1)": {"r²SCAN": 0.3, "HSE06": 0.28, "DD-PBE0": -0.03, "HISS": 0.17, "HSE06, relaxed": 0.2}, "(+1/0)": {"r²SCAN": 0.09, "HSE06": -0.11, "DD-PBE0": -0.46, "HISS": -0.47, "HSE06, relaxed": -0.13}}, "correlation_energy_U_there,_the_second_electron's_level_less_the_first's_eV": {"r²SCAN": -0.21, "HSE06": -0.39, "DD-PBE0": -0.43, "HISS": -0.64, "HSE06, relaxed": -0.34}, "notes": ["At charge +2, the film doesn't go back once the defect is undone, but in r²SCAN stays 0.08 eV over where it began.", "At charge +1, in r²SCAN, HSE06 and relaxed HSE06, the highest filled level lies over the conduction edge or within 0.6 eV of it, so in a larger cell the band may take its electrons.", "At charge 0, in r²SCAN, the highest filled level lies over the conduction edge or within 0.3 eV of it, so in a larger cell the band may take its electrons."], "note_on_the_runs": "A run of rough relaxations has up to four, with the time of all and the steps of the longest.", "run_times": ["rough r²SCAN relaxations of a search, in our DFT code, 18 runs (179 to 180 atoms): 95 to 664 s each on 8 vCPUs (AMD EPYC).", "relaxations with a learned potential, and not DFT, 2 runs (179 atoms): 4 to 7 s each on one shared H100.", "rough r²SCAN relaxations of a search, in our DFT code, 27 runs (179 to 180 atoms): 147 to 2,340 s each on 4 vCPUs (AMD EPYC, Intel Xeon).", "r²SCAN relaxation and single point, in our DFT code, 5 runs (179 to 180 atoms): 152 to 351 s each on 8 vCPUs (AMD EPYC, Intel Xeon).", "single points in HSE06, DD-PBE0, HISS, with the search for lower states, in our DFT code, 4 runs (179 atoms): 45 to 153 s each on one H100.", "HSE06 relaxation and single point, in our DFT code, 4 runs (179 atoms): 23 to 63 s each on one H100.", "the molecule O₂ in each method, in our DFT code (2 atoms): 82 s on one H200.", "r²SCAN force constants by finite differences, in our DFT code (180 atoms): 193 s on 8 vCPUs (AMD EPYC).", "rough r²SCAN relaxations of a search, in our DFT code (180 atoms): 7 s on one H200.", "r²SCAN relaxation and single point, in our DFT code (180 atoms): 15 s on one H200.", "single points in HSE06, DD-PBE0, HISS, with the search for lower states, in our DFT code (180 atoms): 40 s on one H200.", "HSE06 relaxation and single point, in our DFT code (180 atoms): 25 s on one H200.", "single points in r²SCAN, HSE06, DD-PBE0, HISS, with the search for lower states, in our DFT code (180 atoms): 129 s on one H200.", "single points in HSE06, with the search for lower states, in our DFT code (180 atoms): 40 s on one H200."]}